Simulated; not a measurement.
{"formula": "Cs2K3TlI6", "space_group": "C2/m", "property": "relaxed structure and formation energy", "method": {"name": "r²SCAN+rVV10", "program": "our DFT code"}, "notes": ["A learned potential took the relaxation's first steps, and DFT finished it. No distortion of lower symmetry was looked for, except any that an order of spins or orbitals brings, so the crystal may be unstable against one.", "The values with spin–orbit coupling rest on a further run, with no atom moved. All the others leave it out. In our tests on six compounds, our DFT code and VASP differed by 0.01 eV per atom on average in the coupling's effect on the formation energy.", "The hull is built from a list of measured and predicted phases of these elements, in the same method. Most of those were relaxed by a learned potential and then loosely by DFT, which in a few left the potential's cell as it was.", "Without spin–orbit coupling, which lowers free atoms of Tl, Pb, Bi and Po, the cohesive energy is too high.", "A label such as K1 counts that element's sites, in the structure's order.", "The formation energy is relative to bcc Cs, bcc K, hcp Tl and solid I₂.", "Our list of phases has no other structure of this formula, so none was compared.", "Without spin–orbit coupling, the gap in r²SCAN+rVV10 of a halide of Tl or Pb is typically about 10% too narrow.", "With spin–orbit coupling a gap in r²SCAN+rVV10 is usually too narrow, so it needn't be nearer the real one than the gap without."], "structure": {"cell": {"a": 22.336, "b": 5.072, "c": 10.295, "beta": 104.21}, "sites": [["Cs", "4i", 0.335, 0, 0.1686], ["K", "2a", 0, 0, 0], ["K", "4i", 0.3317, 0, 0.6631], ["Tl", "2c", 0, 0, 0.5], ["I", "4i", 0.1607, 0, 0.1003], ["I", "4i", 0.1655, 0, 0.5648], ["I", "4i", 0.493, 0, 0.7438]], "relaxed_in": "r²SCAN+rVV10", "before_relaxation": {"source": "a calculated one from the Alexandria database", "space_group": "C2/m", "cell": {"a": 22.799, "b": 5.205, "c": 10.499, "beta": 103.57}, "sites": [["Cs", "4i", 0.3344, 0, 0.1714], ["K", "2a", 0, 0, 0], ["K", "4i", 0.3336, 0, 0.6658], ["Tl", "2c", 0, 0, 0.5], ["I", "4i", 0.1605, 0, 0.096], ["I", "4i", 0.1651, 0, 0.5637], ["I", "4i", 0.4947, 0, 0.7432]]}}, "values": {"formation_energy_eV_per_atom": -1.538, "energy_above_hull_meV_per_atom": 30, "cohesive_energy_eV_per_atom": 2.82, "band_gap_eV": 3.94, "gap_is_direct": false, "least_direct_gap_eV": 3.96, "density_g_per_cm3": 3.96, "volume_Å3_per_atom": 47.11, "magnetic_order": "none", "formation_energy_with_spin_orbit_eV_per_atom": -1.512, "band_gap_with_spin_orbit_eV": 3.46, "least_direct_gap_with_spin_orbit_eV": 3.46, "dimensions_of_bonding": 3, "is_polar": false, "nearest_neighbours_Å": {"K–I": 3.47, "Tl–I": 3.59, "Cs–I": 3.72}, "neighbours": {"Cs": "6 I at 3.72 to 3.78 Å [CsI₆ octahedron, angles 84 to 95°]", "K1": "6 I (2 at 3.48 and 4 at 3.63 Å) [KI₆ octahedron, angles 86 to 94°]", "K2": "6 I (2 at 3.47, 3 at 3.49 and 1 at 3.60 Å) [KI₆ octahedron, angles 86 to 94°]", "Tl": "6 I (2 at 3.59 and 4 at 3.60 Å) [TlI₆ octahedron, angles 85 to 95°]", "I1": "3 K (1 at 3.48 and 2 at 3.49 Å) and 3 Cs (2 at 3.77 and 1 at 3.78 Å)", "I2": "3 K (2 at 3.47 and 1 at 3.60 Å), 1 Tl at 3.59 Å and 2 Cs at 3.74 Å", "I3": "3 K (1 at 3.49 and 2 at 3.63 Å), 2 Tl at 3.60 Å and 1 Cs at 3.72 Å"}, "lowest_mixture_of_other_formulas": [{"formula": "KI", "space_group": "Fm-3m", "share_of_atoms": 0.5, "formation_energy_eV_per_atom": -1.693, "structure_is_from": "the Materials Project"}, {"formula": "CsI", "space_group": "Pm-3m", "share_of_atoms": 0.333, "formation_energy_eV_per_atom": -1.802, "structure_is_from": "the Materials Project"}, {"formula": "TlI", "space_group": "Cmcm", "share_of_atoms": 0.167, "formation_energy_eV_per_atom": -0.724, "structure_is_from": "the Materials Project"}], "energy_above_that_mixture_meV_per_atom": 30}, "notes_on_the_results": {"notes": ["Through its 6 I, Tl shares edges with 2 Tl. That count leaves out Cs and K.", "No moments survive from a start with parallel spins.", "The band gap is indirect, from a point near k = (1, 0.14, −0.5) to the zone-boundary point k = (0, 0, 0.5). The least direct gap lies at the zone-boundary point k = (1, 0, −0.5). Here k is in the reciprocal axes of the conventional cell."], "on_the_method": {"known_error": "On compounds with a large volume per atom in our tests, it missed measured formation enthalpies by 0.06 eV per atom and volumes by 1.7% on average. Its competing phases and elements may have used any of our builds. Put on one zero, their energies agreed within 0.13 meV per atom in nine of ten, but about one magnetic run in fifty ended in another state."}}, "run_times": {"relaxation_and_ground_state": ["The learned potential PET-MAD, first guess at the structure, which DFT may not use (12 atoms): 13 s on 4 vCPUs (AMD EPYC).", "Our DFT code, r²SCAN+rVV10 single point (12 atoms, 25 k-points, spin-polarised): 14 s on 16 vCPUs (Intel Xeon).", "Our DFT code, r²SCAN+rVV10 single point (12 atoms, 15 k-points): 15 s on 4 vCPUs (Intel Xeon).", "Our DFT code, r²SCAN+rVV10 relaxation, 2 runs (12 atoms): 10 s (80 k-points, 2 steps) and 19 s (25 k-points, 6 steps) on 16 vCPUs (Intel Xeon).", "Our DFT code, r²SCAN+rVV10 single point with band energies, 2 runs (12 atoms, 25 k-points): 12 s (bands at 31 k-points) and 20 s (bands at 50 k-points) on 16 vCPUs (Intel Xeon).", "Our DFT code, r²SCAN+rVV10+SOC single point with band energies, 2 runs (12 atoms, 15 k-points): 25 s (bands at 11 k-points) and 29 s (with a search for the band edges over many further k-points) on 16 vCPUs (Intel Xeon).", "Together these used 36 vCPU-minutes."]}}